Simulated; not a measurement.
{"formula": "CsTc3Se4Br2", "space_group": "P2_1/c", "property": "orbital make-up of the electronic states", "method": {"name": "r²SCAN+rVV10, with Löwdin's projections of the states", "program": "our DFT code", "known_error": "In our tests on 61 crystals, our DFT code and VASP agreed within 0.05 eV on a centre and 1 point on a share nine times in ten, but another choice of orbitals often changes a share by 10 to 60% of itself, and typically moves a centre by 0.1 eV, or by 0.3 for an early metal's d and 0.7 for a metal's p."}, "notes": ["Our DFT code projects the states on free atoms' orbitals, made orthogonal by Löwdin's method, and our own script averages over energy, so counts and shares are approximate.", "A shell's centre is the mean energy of the middle 80% of its filled states, over all its element's atoms, and its marks are the means around their 10% and 90% points. Its count includes its share of the bonds, so a formally empty shell has one too.", "Energies are from the valence-band top, and states are counted down to −12 eV, or −17 for Cs 5p, Se 4p and Br 4p. A shell may have gaps between its marks, so its centre is a mean and needn't be a level. Weight in a distant band can pull a mark far out, and the centre too.", "The shares of the highest filled and the lowest empty state are means over any states that are degenerate with them. Those within 0.3 eV can differ, since a flatter band nearby can outweigh that state.", "The rest of the states lies in shells that aren't named, such as most elements' outer s, or in no orbital, as between the atoms. Most metals' empty p shells aren't projected on, so their neighbours' counts and shares take in part of that weight.", "The empty d shell of Cs isn't projected on, so the other atoms' shares take in part of that weight.", "These states are calculated without spin–orbit coupling, which would split Br 4p, Cs 5p and Se 4p.", "The remaining notes are on the crystal's structure and ground state.", "The gap in r²SCAN+rVV10 is typically 20 to 30% too narrow, by our tests."], "structure": {"cell": {"a": 6.551, "b": 18.659, "c": 9.91, "beta": 115.65}, "sites": [["Cs", "4e", 0.048, 0.1895, 0.0522], ["Tc", "4e", 0.1427, 0.5802, 0.1099], ["Tc", "4e", 0.1759, 0.0598, 0.6557], ["Tc", "4e", 0.2109, 0.0048, 0.4264], ["Se", "4e", 0.1068, 0.5233, 0.3292], ["Se", "4e", 0.1749, 0.6269, 0.8827], ["Se", "4e", 0.2385, 0.1367, 0.47], ["Se", "4e", 0.4849, 0.0158, 0.299], ["Br", "4e", 0.3254, 0.6968, 0.2512], ["Br", "4e", 0.4121, 0.1451, 0.8686]], "relaxed_in": "r²SCAN+rVV10", "starting_structure": "a calculated one from the Materials Project"}, "values": {"filled_shells": {"Cs 5p": {"electrons_per_atom": 6.0, "centre_eV": -7.73, "lower_mark_eV": -7.8, "upper_mark_eV": -7.5}, "Tc 4d": {"electrons_per_atom": 5.8, "centre_eV": -2.87, "lower_mark_eV": null, "upper_mark_eV": -0.7}, "Se 4p": {"electrons_per_atom": 4.3, "centre_eV": -2.83, "lower_mark_eV": -5.1, "upper_mark_eV": -0.6}, "Br 4p": {"electrons_per_atom": 5.5, "centre_eV": -2.01, "lower_mark_eV": -3.6, "upper_mark_eV": -0.6}}, "shares_within_0.3_eV_of_the_valence_band_top_percent": {"Se 4p": 44, "Tc 4d": 33, "Br 4p": 21, "the rest": 2}, "shares_within_0.3_eV_of_the_conduction_band_bottom_percent": {"Tc 4d": 74, "Se 4p": 15, "Br 4p": 5, "the rest": 6}, "shares_of_the_highest_filled_state_percent": {"Se 4p": 66, "Tc 4d": 16, "Br 4p": 16, "the rest": 2}, "shares_of_the_lowest_empty_state_percent": {"Tc 4d": 70, "Se 4p": 20, "Br 4p": 3, "the rest": 7}}, "ground_state": {"method": "r²SCAN+rVV10", "program": "our DFT code", "energy_above_hull_meV_per_atom": 0, "magnetic_order": "none"}, "notes_on_the_results": {"notes": ["Part of Tc 4d lies far down, among the s bands, which pull its lower mark down to −5.1 eV, so that isn't given as a value.", "The highest energy at which Cs 5p holds most of the states is −7.59 eV, and the next band begins 1.75 eV above that."]}, "run_times": {"this_property": ["Our DFT code, r²SCAN+rVV10 single point with density of states (40 atoms, 36 k-points, 189-point k-mesh for the density of states): 4.7 min on 16 vCPUs (AMD EPYC)."]}}